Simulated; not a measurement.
{"formula": "MgV4O8", "space_group": "Pm", "property": "band gap and magnetic moments under pressure", "method": {"name": "r²SCAN+U (U = 1 eV on V), from cells of slightly less and more volume with the shape and atoms relaxed, at 0 K", "program": "dft", "known_error": "In our tests of r²SCAN on nine mostly stiff crystals without moments, the gap's dE/d ln V was on average 1.0 eV from the measured one and its dE/dP 7 meV per GPa, though a soft crystal's error per GPa can be many times that, and those tests say nothing of a magnet's slopes."}, "notes": ["The remaining notes are on the crystal's structure and ground state.", "In our tests on oxides, the gap in r²SCAN with a U missed measured ones by 0.5 eV on average, and was about as often too wide as too narrow.", "r²SCAN+U can choose the wrong magnetic order, or give one to a crystal that really has none."], "caution": "Some of these results are doubtful; see the notes after them.", "structure": {"cell": {"a": 5.036, "b": 2.991, "c": 9.133, "beta": 90.82}, "sites": [["Mg", "1a", 0, 0, 0], ["V", "1a", 0.0051, 0, 0.3046], ["V", "1a", 0.3922, 0, 0.7728], ["V", "1b", 0.4929, 0.5, 0.0739], ["V", "1b", 0.8891, 0.5, 0.5658], ["O", "1a", 0.0857, 0, 0.6673], ["O", "1a", 0.2992, 0, 0.1643], ["O", "1a", 0.6301, 0, 0.9421], ["O", "1a", 0.7481, 0, 0.4403], ["O", "1b", 0.1503, 0.5, 0.4063], ["O", "1b", 0.2148, 0.5, 0.9089], ["O", "1b", 0.5697, 0.5, 0.6883], ["O", "1b", 0.8541, 0.5, 0.1653]], "relaxed_in": "r²SCAN+U (U = 1 eV on V)", "starting_structure": "a calculated one from the Materials Project"}, "values": {"gap_slope_with_pressure_meV_per_GPa": 17.8, "gap_slope_with_log_volume_eV": -2.07, "least_direct_gap_slope_with_log_volume_eV": -0.59, "log_moment_slope_with_log_volume": 0.13, "hydrostatic_bulk_modulus_GPa": 116}, "ground_state": {"method": "r²SCAN+U", "program": "dft", "energy_above_hull_meV_per_atom": 82, "band_gap_eV": 0.24, "magnetic_order": "ferromagnetic"}, "notes_on_the_results": {"notes": ["With 1% less and more volume (steps of 0.01 in ln V), and the shape and atoms relaxed, in the same magnetic order, the pressure changes by +1.15 and −1.17 GPa, which is a bulk modulus of 116 GPa. Each 1% of volume changes a by 0.27%, b by 0.27% and c by 0.45%, and the angles too.", "The r²SCAN+U gap changes by +22 meV when squeezed and by −20 meV when stretched, so dE/d ln V is −2.07 eV and dE/dP is 17.8 meV per GPa.", "The least direct gap changes by +6 meV when squeezed and by −5 meV when stretched, so its dE/d ln V is −0.59 eV and its dE/dP is 5.1 meV per GPa.", "The integral of the spin density's size, which is 0.52 μB per atom, changes by −0.11% when squeezed and by +0.16% when stretched, so d ln m/d ln V is 0.13. The net moment doesn't change.", "Its elastic constants didn't settle whether the structure is mechanically stable, and these results are for it with its symmetry kept.", "A slope of under 1 eV in the volume is within the method's error, so even its sign is unsure.", "The remaining notes are on the crystal's structure and ground state.", "The crystal's relaxation began in space group P1 with 13 atoms in the primitive cell, and ended within 0.03 Å of the higher symmetry of space group Pm.", "Another structure of this formula, one from the Materials Project in space group C2/m, lies 15 meV per atom below the crystal."]}, "run_times": {"this_property": ["r²SCAN+U relaxation in a fixed cell, 11 runs (13 atoms, 256 k-points, spin-polarised): from 55 s (5 steps) to 5.3 min (6 steps) on 16 vCPUs, summing to 24 min.", "r²SCAN+U single point with band energies, 2 runs (13 atoms, 256 k-points, spin-polarised): 30 s (bands at 413 k-points) and 96 s (bands at 455 k-points) on 16 vCPUs.", "Together these used 6.9 vCPU-hours."]}}